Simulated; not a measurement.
{"material": "amorphous Ge₂₃Sb₁₈Se₅₉", "nominal_atomic_percent": {"Ge": 23.0, "Sb": 18.0, "Se": 59.0}, "how_its_cells_were_made": "A learned potential (a NEP) cooled 6 melts of about 100 atoms (starting temperature 1200 K) at 0.7 K/ps, under 0.3 GPa, and another, PET-MAD, annealed them. VASP, in r²SCAN+rVV10 without spin, then relaxed each glass's atoms and volume at 0 K. The melts were cooled under a load, which was chosen to bring six trial glasses near their measured densities. So fast a quench leaves more disorder than a real glass has, and the composition may really crystallise or unmix.", "cell": "Number 3 of 6. One cell's values scatter about the glass's.", "atoms_in_the_cell": {"Ge": 23, "Sb": 18, "Se": 59}, "structure": {"method": "A learned potential's quench, last relaxed in r²SCAN+rVV10 by our DFT code.", "cubic_cell_side_angstrom": 14.323, "positions_angstrom": {"Ge": [[4.74, 6.04, 8.92], [5.26, 3.81, 1.6], [4.33, 13.43, 13.43], [11.86, 3.95, 10.26], [7.9, 6.1, 0.29], [6.73, 1.57, 7.83], [3.7, 5.23, 5.16], [4.76, 2.02, 4.6], [12.05, 1.98, 13.96], [8.82, 12.71, 3.02], [0.1, 3.13, 8.68], [9.45, 13.24, 7.45], [11.52, 12.91, 1.11], [7.78, 12.42, 13.51], [3.61, 9.12, 9.94], [13.53, 8.32, 14.21], [3.21, 1.85, 13.72], [8.57, 2.72, 10.47], [8.04, 11.43, 10.28], [11.16, 10.9, 13.93], [10.67, 9.97, 8.3], [0.9, 10.05, 0.59], [2.1, 0.05, 10.59]], "Sb": [[2.67, 6.7, 12.1], [12.24, 3.46, 3.09], [0.93, 0.8, 6.2], [14.11, 5.15, 12.94], [13.16, 0.71, 3.03], [2.78, 3.35, 9.24], [9.62, 7.96, 3.26], [3.45, 9.65, 6.35], [8.25, 2.58, 3.66], [2.27, 7.38, 2.39], [5.28, 12.96, 3.17], [6.4, 8.05, 12.49], [13.89, 13.11, 12.64], [13.86, 11.27, 5.62], [10.62, 5.96, 6.12], [7.69, 9.8, 6.85], [0.18, 10.33, 8.33], [2.82, 11.3, 2.95]], "Se": [[8.57, 13.87, 0.91], [7.14, 12.21, 7.96], [9.16, 1.27, 8.34], [0.38, 9.07, 2.84], [7.0, 3.91, 0.0], [14.11, 1.95, 0.74], [2.09, 11.97, 5.44], [5.76, 8.37, 9.34], [6.51, 3.53, 9.36], [3.0, 12.49, 11.73], [13.65, 5.29, 9.42], [4.9, 14.05, 5.47], [5.81, 1.61, 2.31], [9.0, 0.22, 4.56], [6.81, 3.15, 5.73], [8.89, 10.39, 13.16], [0.15, 13.45, 9.72], [10.54, 3.39, 5.12], [10.84, 11.54, 3.06], [8.85, 8.6, 8.91], [1.51, 1.93, 12.03], [11.9, 7.17, 4.2], [3.19, 11.07, 8.73], [5.29, 1.17, 12.76], [10.49, 2.42, 1.37], [12.5, 8.57, 8.42], [3.06, 3.86, 0.64], [13.88, 3.01, 6.37], [3.63, 0.91, 9.02], [11.59, 4.12, 12.77], [7.14, 11.15, 3.67], [8.34, 6.83, 5.32], [1.36, 1.03, 3.66], [3.18, 9.25, 12.3], [9.59, 5.76, 1.87], [1.15, 8.53, 6.62], [10.1, 10.44, 6.04], [5.61, 11.6, 14.2], [10.51, 12.02, 9.54], [9.84, 4.66, 9.45], [5.07, 5.81, 11.94], [13.95, 6.16, 0.99], [8.62, 6.67, 12.43], [12.83, 1.82, 9.93], [2.23, 7.16, 9.51], [12.74, 10.87, 12.03], [11.27, 8.68, 0.51], [13.01, 13.76, 5.91], [7.69, 13.65, 11.52], [13.98, 12.17, 1.04], [3.34, 3.26, 6.57], [4.74, 6.92, 6.46], [4.07, 9.11, 3.5], [13.48, 7.42, 11.95], [11.52, 0.11, 12.61], [2.8, 14.23, 0.74], [6.27, 7.71, 0.82], [5.29, 5.51, 3.28], [1.56, 5.77, 4.32]]}}, "density": {"method": "The volume that VASP's r²SCAN+rVV10 gave after the learned potential's quench.", "known_error": "It was about 4% under the measured density in 32 chalcogenide glasses and films.", "g_per_cm3": 4.82}, "thermal_conductivity": {"method": "Calculated by the harmonic theory of Allen and Feldman, in r²SCAN+rVV10 without spin, by our plane-wave PAW DFT code. That relaxed the cell's atoms again at its volume, to 0.003 eV/Å, and found its force constants by perturbation theory, at 300 eV and Γ. They were interpolated to 4×4×4 wavevectors, with the long-ranged forces of the Born charges. A mode's diffusivity sums its couplings to the others by the heat flux, and we gave that sum's delta function a Gaussian's standard deviation of 0.38 meV, which is four spacings of the lower half of the modes. The modes have Bose–Einstein statistics, and the structure is frozen at every temperature. Anharmonicity, the long free paths of sound waves, any electrons' heat and a film's interfaces are left out.", "known_error": "It usually reads low, and it failed its check on changes. For about 35 chalcogenide glasses and films at room temperature, it gave a median of about 0.75 of the measured value, and 0.6 to 1.15 for eight in ten. Most bulk selenides read about 0.7, as did Ge₂Sb₂Te₅, the best-measured film, while one laboratory's films and two Te-rich glasses mostly read high. It followed the changes among bulk Ge–Ga–Se glasses, but among like tellurides it did worse than assuming none. Other temperatures are unchecked, and many such glasses soften or crystallise below 600 K.", "at_300_k_w_per_m_k": 0.151, "along_x_y_and_z_at_300_k_w_per_m_k": [0.148, 0.14, 0.167], "by_temperature_w_per_m_k": {"100 K": 0.137, "150 K": 0.145, "200 K": 0.149, "250 K": 0.15, "300 K": 0.151, "400 K": 0.152, "500 K": 0.153, "600 K": 0.153}}, "dielectric_response": {"method": "Perturbation theory in r²SCAN+rVV10 by our DFT code, on one shifted k-point, with the ions' part from the harmonic modes at Γ. One soft mode can dominate that part in a cell.", "known_error": "These weren't checked against measurements, and defect levels in a quenched cell's gap can inflate them. In 99 chalcogenide cells the electronic constant was a median 6% above that of a method in VASP, and the static one 9%. In this cell, the program warned that the k-points may be too few for this response.", "electronic_dielectric_constant": 9.38, "static_dielectric_constant": 20.2, "mean_born_charges_e": {"Ge": 2.39, "Sb": 2.59, "Se": -1.72}}, "run_times": ["r²SCAN+rVV10 relaxation, perturbation theory with a field and Allen–Feldman sums in our DFT code (100 atoms): 1,088 s on 16 vCPUs (AMD EPYC)."]}